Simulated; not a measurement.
{"formula": "CsK2", "space_group": "P6_3/mmc", "property": "Bader charges", "method": {"name": "r²SCAN, with Bader's analysis of the density", "program": "our DFT code", "known_error": "In our tests on over 100 crystals, our DFT code's and VASP's mean charges of an element differed by 0.01 e in the median, and by about 0.3 e at most, in perchlorates, where our DFT code's match a calculation with all the electrons."}, "notes": ["A Bader charge is not an oxidation state: in a salt it's usually smaller, and in an alloy it also counts how the atoms share the space.", "Our own script averages the atoms' charges, and gives any maximum of the density on a bond between two like atoms of a non-metal or metalloid to those atoms.", "Electrons between the atoms, as in an electride, count as an atom's unless the density has a maximum there."], "caution": "Some of these results are doubtful; see the notes after them.", "values": {"mean_charges_e": {"Cs": 0.48, "K": null}, "mean_basin_volumes_Å3": {"Cs": 76.4, "K": 92.2}, "electrons_outside_the_atoms_per_formula_unit": null}, "structure": {"cell": {"a": 9.207, "c": 15.131}, "sites": [["Cs", "4f", "1/3", "2/3", 0.0623], ["K", "2a", 0, 0, 0], ["K", "6h", 0.8312, 0.6624, 0.25]], "relaxed_in": "r²SCAN", "starting_structure": "a measured one from the Crystallography Open Database"}, "ground_state": {"method": "r²SCAN", "program": "our DFT code", "energy_above_hull_meV_per_atom": 1, "magnetic_order": "none"}, "notes_on_the_results": {"notes": ["The density has maxima away from the nuclei, whose 0.27 electrons per formula unit belong to no atom.", "Some are so faint that a small change of the density could remove them. K has −0.11 e with them and about −0.24 without, so its charge is not settled.", "The basins leave out 6% of the cell, where the density is under 0.001 electrons per bohr³ or belongs to no atom.", "The remaining notes are on the crystal's structure and ground state.", "Its volume ends 6% larger than in the measured structure from which it began, which is beyond the usual error."]}, "run_times": {"this_property": ["Our DFT code, r²SCAN single point with Bader charges (12 atoms, 144 k-points): 19 s on 16 vCPUs (AMD EPYC)."]}}